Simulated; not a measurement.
{"formula": "Cs3Pr2TmS6", "space_group": "C2/m", "property": "refractive index and optical absorption", "method": {"name": "r²SCAN+rVV10 by independent particles, moved to HSE06's gap, without excitons, local fields, phonons or spin–orbit coupling", "program": "our DFT code", "known_error": "We have no test with 4f electrons held in the core, and in our tests on 54 other crystals with direct gaps over 1.2 eV, it missed the refractive index measured below the gap by 3% on average."}, "notes": ["The 4f electrons of Pr and Tm are held in the core, so every transition from or to them is missing, and the real crystal can absorb light below these onsets.", "The onsets share the error of HSE06's gap. In our tests on six semiconductors with 4f electrons in the core, HSE06's gap was narrower than the measured one, mostly an edge of absorption, by 0.35 eV on average and by up to 0.6.", "Coordinates of k are in the reciprocal axes of the conventional cell.", "The remaining notes are on the crystal's structure and ground state.", "Pr and Tm are calculated as trivalent, with their 4f electrons held in the core, so those moments and levels are left out. Their PAW files are pslibrary's, regenerated with an added f projector that was set by agreement with VASP.", "Tm's empty 4f level may really lie below the conduction band, and narrow the gap.", "The gap in r²SCAN+rVV10 is usually too narrow, unless a real 4f level lies inside it."], "values": {"refractive_index_at_long_wavelengths": 2.18, "electronic_permittivity": 4.74, "refractive_index_at_589_nm": 2.28, "refractive_index_at_589_nm_by_polarisation": {"perpendicular to the ab plane": 2.22, "along b": 2.31, "along a": 2.32}, "birefringence_at_long_wavelengths": 0.073, "birefringence_at_589_nm": 0.093, "abbe_number": 14, "onset_of_direct_absorption_at_1_per_μm_eV": 3.43, "onset_above_band_gap_eV": 0.44, "onset_of_direct_absorption_at_10_per_μm_eV": 3.59, "direct_absorption_at_589_nm_per_μm": 0, "efficiency_of_an_ideal_solar_cell_0.5_μm_thick_by_direct_absorption_percent": 1.5}, "structure": {"cell": {"a": 7.209, "b": 12.485, "c": 8.396, "beta": 106.63}, "sites": [["Cs", "2a", 0, 0, 0], ["Cs", "4g", 0, 0.3308, 0], ["Pr", "4h", 0, 0.1665, 0.5], ["Tm", "2d", 0, 0.5, 0.5], ["S", "4i", 0.2437, 0, 0.6873], ["S", "8j", 0.2216, 0.3406, 0.6862]], "relaxed_in": "r²SCAN+rVV10", "starting_structure": "a calculated one from the Alexandria database"}, "ground_state": {"method": "r²SCAN+rVV10", "program": "our DFT code", "energy_above_hull_meV_per_atom": 10, "magnetic_order_without_4f_moments": "none"}, "notes_on_the_results": {"notes": ["Every transition is moved up by 0.62 eV, which makes the least direct gap 3.27 eV, as in HSE06. The band gap in HSE06 is 3.00 eV, and without phonons nothing is absorbed between the two.", "The transition across r²SCAN+rVV10's least direct gap, at a point near k = (0.5, 0.39, −0.5), is weak: its Kane energy 2|p|²/m is 0.01 eV, as a mean over polarisations. The first transition at that point whose mean Kane energy is 1 eV or more lies 0.23 eV higher.", "The polarisations' onsets lie close together: their spread, from where one reaches 1 per μm to where all do, is 0.05 eV.", "Up to 10 eV, the mean ε₂, smoothed by 0.1 eV, has peaks of 5.2 at 4.4 eV and 8.5 at 7.5 eV.", "Sunlight (AM1.5G) offers 1.9 mA/cm² above the band gap of 3.00 eV, of which a film 500 nm thick on a mirror, with no reflection at its front, absorbs 0.6 by direct transitions. With only the radiative loss of a perfect absorber with that gap, a film's efficiency would be 1.5%."]}, "run_times": {"this_property": ["Our DFT code, HSE06 single point with band energies (12 atoms, 30 k-points, bands at 7 k-points): 6.9 min on 16 vCPUs (Intel Xeon).", "Our DFT code, r²SCAN+rVV10 single point with independent-particle optics (12 atoms, 48 k-points, 127 bands, k·p interpolation between the k-points): 2.5 min on 4 vCPUs (Intel Xeon).", "Our DFT code, r²SCAN+rVV10 single point with independent-particle optics (12 atoms, 48 k-points, 1 k-point for the optics, 42 empty bands): 65 s on 4 vCPUs (Intel Xeon).", "Together these used 2.1 vCPU-hours."]}}